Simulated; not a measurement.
{"material": "amorphous SiO₂/largely crystalline HfO₂ with an oxide layer of 50% Sn and 50% Ti, at 10.9×10¹⁴ cations/cm²", "family": "thinner and thicker dipole layers between amorphous silica and largely crystalline hafnia", "design": {"dopant": "Ti", "codopant": "Sn", "share": 50, "cations": 12}, "added_cations_1e14_per_cm2": {"Sn": 5.44, "Ti": 5.44}, "method": "Learned potentials made this structure. NEP89 quenched the two films, and PET-MAD relaxed them, and then, with every mass set to 25 u, melted the middle of the stack at 5000 K, held it at 3200 K for 4.5 ps, cooled it to 1400 K in 9 ps and then to 100 K, and relaxed it. r²SCAN at 500 eV (PAW, Γ point, dipole correction) then relaxed it for up to 12 steps, towards 0.12 eV/Å. Atoms tagged 0 stayed where the potentials put them, and those tagged 2 moved as one body. The undoped stacks' and crystalline oxides' values were calculated beforehand in the DFT code, with the same PAW files. A threshold shift is the vacuum step of a blank, which is the same stack with a layer of HfO₂, less this stack's. The blank's layer has as many cations as this one. What HSE06 adds to the blank is taken from a blank with eight. No cell was tested for whether bonds still join the silica to the hafnia.", "check_against_measurements": "At this dose the method failed its check. With La, Al and Y, mean shifts from the blank were 0.37 V off, where predicting no shift gives 0.29, though the three came out in the measured order. From the stack with no layer, which wasn't the check's zero, they were 0.20 V off. The measured values were interpolated or scaled from other doses, and the other elements and quantities are unchecked at this one. No measured shift was compared for Sn. Measured with Ti alone, in other stacks: about +0.25 V for 1 nm of its oxide (Maeng et al., Applied Physics Letters 96, 082905, 2010).", "limits": "There is no silicon channel, gate metal or fixed charge, and the layer was put at the interface by hand. The potentials have no explicit long-range electrostatics. PET-MAD's energies favour large dipoles more than r²SCAN's do, so it probably exaggerates differences between layers. The slab's free faces can set its gap. The melt's height is fixed by an assumed volume for each oxide, which the added thickness mostly repeats.", "note": "This is one small glass. Its step scatters from glass to glass by 0.6 to 1.2 V, depending on the layer, so only the mean of many is a prediction. A state's shares are as the DFT code divides it among the atoms, and another division would give other shares.", "zero_of_the_shifts": "The blank only adds HfO₂ to HfO₂, which should shift nothing, yet its vacuum step lies 0.41 ± 0.05 V from that of the stack with no layer, for an unknown cause. So the zero of these shifts is unsure by about that much, and those from the blank were mostly more negative than the measured ones. This layer's mean shift is negative from the blank and positive from the stack with no layer, so the calculation doesn't show which way it moves a threshold.", "threshold_shift_of_all_cells_V": {"mean": -0.137, "standard_error": 0.065, "cells": 120, "mean_from_the_stack_with_no_layer": 0.294}, "r2SCAN": {"vacuum_step_hafnia_less_silica_eV": -3.113, "slab_gap_eV": 1.248, "highest_filled_state_shares": {"O": 0.96, "Si": 0.04, "Hf": 0.0, "Sn": 0.0, "Ti": 0.0}, "lowest_empty_state_shares": {"O": 0.27, "Si": 0.01, "Hf": 0.01, "Sn": 0.09, "Ti": 0.62}, "threshold_shift_V": 1.756, "largest_force_left_eV_per_angstrom": 0.882, "dopants": {"Sn": {"effective_coordination_number": 5.02, "oxygen_bond_angstrom": 2.035, "share_of_its_oxygens_on_Si": 0.21, "share_of_its_oxygens_on_Hf": 0.36}, "Ti": {"effective_coordination_number": 4.35, "oxygen_bond_angstrom": 1.884, "share_of_its_oxygens_on_Si": 0.25, "share_of_its_oxygens_on_Hf": 0.38}}, "Si_O_Si_bridges": 43, "oxygens_on_one_Si": 10, "O_O_bonds": 0}, "structure_from_the_learned_potentials": {"cell_angstrom": [10.5, 10.5, 30.0], "elements": "O Si O Si O O O Si Si Si Si O O O O O O O Si O O O O O O O O Si Si O O O Si Si Si Si O O O O O Si O Si Si O O Si O O O Si Si Si O O Si O O O O O O O O O O Si Si O O Si O O O O Hf O Hf O Hf O O O O O O O Hf O O O O Hf O Hf Hf Hf Hf Hf O O O O O O O O Hf Hf O O O O O O O O Hf Hf O O Hf O Hf O O Hf O Hf O Hf O O Hf O Hf O Hf Hf O Hf O O Sn O Sn O Ti Ti O Sn O Ti Ti O Sn O O O O O O Sn O O O O Ti O O O O O O O O O Ti Sn", "tags": "111000110111011110001100110111010010110011110001111000000001000001000001122112111111121221121221221122221211112111222112122222222112112122121122111111111111111111111111111111111111", "positions_angstrom": [[8.216, 4.655, 12.116], [4.233, 2.682, 11.668], [6.233, 2.804, 9.307], [8.991, 2.382, 6.192], [5.299, 9.043, 7.092], [9.316, 6.219, 5.106], [3.148, 9.729, 12.097], [7.748, 0.213, 11.343], [4.609, 7.704, 7.674], [2.012, 4.771, 11.317], [7.722, 1.322, 14.066], [1.706, 0.292, 10.244], [9.418, 9.768, 7.454], [8.39, 0.91, 12.672], [6.914, 5.657, 9.45], [0.478, 9.34, 12.089], [4.326, 5.143, 9.39], [3.86, 3.095, 7.98], [1.38, 1.75, 6.551], [6.755, 5.609, 5.099], [1.506, 1.187, 12.796], [4.894, 7.614, 9.259], [10.026, 8.776, 5.105], [5.055, 3.831, 5.84], [4.183, 1.667, 12.982], [8.176, 1.148, 10.092], [8.08, 2.36, 7.546], [5.46, 6.181, 9.829], [9.516, 5.413, 11.41], [9.619, 6.992, 11.818], [10.437, 7.407, 7.304], [6.142, 0.03, 11.553], [5.292, 5.45, 5.772], [2.692, 6.386, 6.123], [2.77, 1.048, 9.284], [8.342, 5.941, 8.732], [5.47, 6.344, 11.436], [9.435, 5.375, 9.774], [0.071, 2.704, 6.465], [8.96, 0.892, 5.488], [2.011, 4.383, 9.718], [1.716, 10.388, 11.816], [0.448, 4.712, 11.785], [9.864, 8.505, 11.252], [9.948, 10.167, 5.956], [8.339, 5.241, 7.291], [8.464, 3.611, 5.273], [7.269, 1.721, 8.823], [4.651, 8.095, 13.376], [8.427, 9.243, 11.274], [7.197, 2.864, 13.884], [4.161, 2.634, 6.458], [5.199, 0.071, 7.606], [8.218, 5.172, 5.672], [0.951, 0.298, 5.953], [2.693, 2.35, 5.786], [10.4, 7.28, 5.673], [2.547, 5.174, 7.216], [3.906, 0.121, 8.585], [10.377, 8.512, 9.703], [8.208, 7.57, 8.573], [5.4, 6.366, 7.139], [3.919, 6.022, 5.089], [6.625, 0.3, 8.314], [1.715, 1.569, 8.115], [3.658, 1.984, 10.337], [4.995, 1.237, 6.48], [9.597, 8.398, 8.304], [3.162, 4.442, 8.544], [3.12, 7.67, 7.017], [1.366, 6.71, 5.272], [6.843, 4.037, 12.789], [5.061, 6.223, 21.182], [1.802, 9.711, 24.906], [1.803, 6.213, 24.911], [2.853, 9.772, 21.123], [4.13, 4.267, 20.828], [1.8, 2.711, 24.907], [6.78, 9.749, 19.239], [7.93, 6.279, 21.171], [4.192, 0.915, 20.719], [0.043, 6.262, 21.121], [8.041, 4.82, 19.1], [4.806, 4.567, 16.807], [2.532, 7.709, 19.606], [4.207, 4.463, 22.897], [5.844, 1.117, 19.431], [9.457, 4.469, 22.896], [2.953, 7.962, 24.482], [1.732, 0.752, 15.409], [0.131, 9.644, 21.195], [9.46, 7.961, 22.898], [5.535, 7.974, 19.299], [2.949, 0.962, 24.48], [6.728, 0.964, 23.094], [1.236, 6.186, 18.84], [0.367, 9.711, 23.377], [5.618, 6.213, 23.382], [4.11, 8.117, 20.784], [9.284, 7.961, 20.785], [9.454, 0.968, 22.894], [1.482, 4.463, 23.092], [9.493, 9.715, 24.845], [9.491, 2.716, 24.847], [8.439, 0.572, 18.932], [9.495, 6.213, 24.853], [2.72, 6.173, 11.821], [0.094, 8.17, 19.052], [1.559, 9.659, 19.574], [9.3, 4.516, 20.799], [6.732, 4.464, 23.091], [2.506, 4.844, 19.841], [5.363, 2.671, 21.294], [0.529, 1.035, 19.482], [4.203, 0.963, 22.897], [7.054, 6.213, 24.91], [4.244, 9.714, 24.855], [4.248, 9.894, 15.037], [3.351, 0.584, 16.835], [8.199, 0.964, 24.479], [2.91, 2.522, 20.772], [4.244, 6.21, 24.85], [8.203, 7.962, 24.481], [1.487, 7.962, 23.091], [2.95, 4.461, 24.481], [7.051, 2.715, 24.908], [6.734, 7.962, 23.093], [5.614, 2.714, 23.381], [7.053, 9.712, 24.908], [9.386, 0.943, 20.735], [1.986, 8.29, 14.34], [5.615, 9.712, 23.382], [5.408, 9.715, 21.144], [8.132, 2.687, 20.598], [0.364, 2.713, 23.378], [7.624, 5.388, 16.352], [8.201, 4.464, 24.48], [1.478, 0.962, 23.09], [1.438, 2.893, 19.464], [0.366, 6.214, 23.381], [8.073, 9.682, 20.863], [6.625, 6.246, 19.694], [4.209, 7.968, 22.9], [4.241, 2.712, 24.849], [2.962, 4.01, 16.381], [2.442, 2.585, 17.751], [4.836, 10.18, 12.99], [7.427, 2.659, 17.708], [6.073, 9.524, 15.981], [8.903, 4.656, 17.409], [2.082, 5.614, 17.219], [5.793, 5.71, 15.595], [3.861, 6.183, 14.734], [4.29, 6.406, 12.767], [6.736, 2.808, 19.337], [5.602, 4.408, 19.428], [9.058, 1.348, 17.171], [5.242, 10.293, 17.344], [2.473, 9.109, 16.788], [6.022, 5.21, 13.657], [1.9, 3.617, 14.729], [5.611, 7.727, 15.978], [9.914, 3.141, 17.067], [0.841, 9.471, 15.527], [10.307, 10.182, 17.213], [9.906, 6.224, 17.563], [7.57, 9.407, 17.135], [3.025, 3.722, 12.117], [3.516, 8.054, 15.117], [0.092, 4.418, 19.228], [6.533, 0.18, 14.421], [3.134, 0.346, 18.918], [8.039, 7.776, 19.05], [8.78, 1.142, 15.254], [9.851, 8.187, 15.496], [3.82, 2.123, 15.606], [0.069, 2.802, 21.256], [5.682, 3.442, 11.793], [2.479, 2.028, 14.131], [9.259, 8.214, 17.387]]}, "structure_after_r2SCAN": {"cell_angstrom": [10.5, 10.5, 30.0], "elements": "O Si O Si O O O Si Si Si Si O O O O O O O Si O O O O O O O O Si Si O O O Si Si Si Si O O O O O Si O Si Si O O Si O O O Si Si Si O O Si O O O O O O O O O O Si Si O O Si O O O O Hf O Hf O Hf O O O O O O O Hf O O O O Hf O Hf Hf Hf Hf Hf O O O O O O O O Hf Hf O O O O O O O O Hf Hf O O Hf O Hf O O Hf O Hf O Hf O O Hf O Hf O Hf Hf O Hf O O Sn O Sn O Ti Ti O Sn O Ti Ti O Sn O O O O O O Sn O O O O Ti O O O O O O O O O Ti Sn", "tags": "111000110111011110001100110111010010110011110001111000000001000001000001122112111111121221121221221122221211112111222112122222222112112122121122111111111111111111111111111111111111", "positions_angstrom": [[8.378, 4.714, 12.058], [4.601, 2.707, 11.335], [6.265, 2.491, 9.813], [8.991, 2.382, 6.192], [5.299, 9.043, 7.092], [9.316, 6.219, 5.106], [3.358, 9.702, 11.955], [7.948, 0.169, 11.265], [4.609, 7.704, 7.674], [2.137, 4.645, 11.328], [7.81, 1.502, 13.919], [1.758, 0.29, 10.237], [9.418, 9.768, 7.454], [8.45, 1.092, 12.519], [6.919, 5.567, 9.392], [0.739, 9.269, 12.09], [4.347, 5.136, 9.398], [3.86, 3.095, 7.98], [1.38, 1.75, 6.551], [6.755, 5.609, 5.099], [1.775, 1.14, 12.8], [4.894, 7.618, 9.247], [10.026, 8.776, 5.105], [5.055, 3.831, 5.84], [4.597, 1.703, 12.664], [8.397, 0.955, 9.933], [8.08, 2.36, 7.546], [5.502, 6.191, 9.753], [9.688, 5.425, 11.36], [9.872, 6.971, 11.816], [10.437, 7.407, 7.304], [6.365, -0.176, 11.423], [5.292, 5.45, 5.772], [2.692, 6.386, 6.123], [2.776, 1.053, 9.246], [8.342, 5.941, 8.732], [5.683, 6.519, 11.333], [9.494, 5.416, 9.741], [0.071, 2.704, 6.465], [8.96, 0.892, 5.488], [2.044, 4.344, 9.723], [1.907, 10.373, 11.788], [0.574, 4.658, 11.778], [10.08, 8.491, 11.269], [9.948, 10.167, 5.956], [8.339, 5.241, 7.291], [8.464, 3.611, 5.273], [7.295, 1.675, 8.901], [4.793, 8.037, 13.213], [8.676, 9.238, 11.454], [7.193, 3.002, 13.755], [4.161, 2.634, 6.458], [5.199, 0.071, 7.606], [8.218, 5.172, 5.672], [0.951, 0.298, 5.953], [2.693, 2.35, 5.786], [10.4, 7.28, 5.673], [2.547, 5.174, 7.216], [3.906, 0.121, 8.585], [10.428, 8.509, 9.679], [8.208, 7.57, 8.573], [5.4, 6.366, 7.139], [3.919, 6.022, 5.089], [6.625, 0.3, 8.314], [1.715, 1.569, 8.115], [3.657, 2.043, 10.203], [4.995, 1.237, 6.48], [9.597, 8.398, 8.304], [3.162, 4.442, 8.544], [3.12, 7.67, 7.017], [1.366, 6.71, 5.272], [6.978, 4.235, 12.723], [5.433, 6.715, 20.99], [2.155, 10.207, 24.686], [2.156, 6.709, 24.691], [3.262, 10.271, 20.766], [4.5, 4.796, 20.601], [2.153, 3.206, 24.687], [7.111, 10.233, 19.106], [8.312, 6.761, 21.012], [4.539, 1.453, 20.516], [0.431, 6.732, 20.887], [8.459, 5.31, 18.955], [5.066, 4.732, 16.672], [2.885, 8.16, 19.394], [4.56, 4.959, 22.677], [6.167, 1.61, 19.217], [9.809, 4.965, 22.676], [3.306, 8.458, 24.262], [2.024, 1.207, 15.282], [0.487, 10.146, 20.989], [9.813, 8.457, 22.677], [5.894, 8.451, 19.119], [3.302, 1.457, 24.259], [7.081, 1.46, 22.874], [1.613, 6.663, 18.594], [0.72, 10.207, 23.157], [5.97, 6.709, 23.161], [4.453, 8.602, 20.551], [9.697, 8.458, 20.57], [9.806, 1.464, 22.674], [1.835, 4.959, 22.872], [9.846, 10.211, 24.625], [9.844, 3.211, 24.627], [8.683, 1.105, 18.738], [9.848, 6.709, 24.633], [2.939, 6.007, 11.812], [0.437, 8.674, 18.814], [1.934, 10.189, 19.194], [9.727, 4.976, 20.568], [7.085, 4.96, 22.871], [2.9, 5.318, 19.561], [5.749, 3.193, 21.075], [0.804, 1.524, 19.206], [4.556, 1.458, 22.677], [7.407, 6.708, 24.69], [4.597, 10.21, 24.635], [4.432, 9.958, 14.858], [3.544, 1.283, 16.71], [8.552, 1.459, 24.259], [3.278, 3.096, 20.684], [4.597, 6.706, 24.63], [8.556, 8.458, 24.261], [1.84, 8.458, 22.871], [3.302, 4.956, 24.261], [7.404, 3.211, 24.688], [7.087, 8.457, 22.873], [5.966, 3.21, 23.161], [7.406, 10.207, 24.687], [9.736, 1.409, 20.504], [2.231, 8.53, 14.659], [5.968, 10.208, 23.162], [5.771, 10.223, 20.938], [8.5, 3.172, 20.416], [0.717, 3.209, 23.158], [7.93, 5.936, 16.318], [8.554, 4.959, 24.26], [1.831, 1.458, 22.87], [1.899, 3.294, 19.236], [0.719, 6.71, 23.161], [8.438, 10.153, 20.675], [7.034, 6.73, 19.533], [4.562, 8.464, 22.68], [4.594, 3.208, 24.629], [3.201, 4.597, 15.956], [2.69, 3.195, 17.372], [5.025, 10.217, 12.811], [7.74, 3.218, 17.517], [6.133, 9.817, 15.898], [9.292, 5.127, 17.255], [2.474, 6.206, 16.937], [6.112, 5.915, 15.567], [4.055, 6.122, 14.627], [4.547, 6.264, 12.633], [7.091, 3.281, 19.18], [6.007, 4.904, 19.232], [9.256, 1.871, 16.933], [5.349, 10.774, 17.153], [2.42, 10.042, 17.19], [6.37, 5.489, 13.64], [2.079, 3.91, 14.463], [5.654, 7.911, 15.922], [10.187, 3.615, 16.748], [1.114, 9.978, 15.482], [10.359, 10.672, 16.997], [10.27, 6.701, 17.382], [7.672, 9.708, 17.015], [3.164, 3.539, 12.033], [3.888, 8.063, 14.864], [0.499, 4.812, 18.956], [6.693, 0.323, 14.32], [3.375, 1.295, 18.822], [8.409, 8.24, 18.904], [8.903, 1.49, 15.077], [10.12, 8.673, 15.333], [4.116, 2.491, 15.207], [0.454, 3.271, 21.04], [5.646, 3.928, 11.814], [2.816, 2.367, 13.812], [9.494, 8.681, 17.185]]}, "run_times": ["melt and quench of 2 cells with the learned potential PET-MAD, 64 runs (180 atoms): 2,502 to 6,397 s each on 4 vCPUs (AMD EPYC, Intel Xeon).", "r²SCAN relaxation, 127 runs (180 atoms): 124 to 801 s each on 16 vCPUs (AMD EPYC, Intel Xeon).", "HSE06 single point, 4 runs (180 atoms): 538 to 1,555 s each on 16 vCPUs (AMD EPYC, Intel Xeon)."]}